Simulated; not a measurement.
{"formula": "Lu3AlO6", "space_group": "Cmc2_1", "property": "point defect", "of": {"defect": "Lu vacancy", "site": ["Lu", "8b", 0.192, 0.3947, 0.0486]}, "method": {"name": "r²SCAN supercell at one k-point, searched from several starting structures in PBEsol, corrected for its size, and set against HSE06's band edges", "program": "VASP 6.6.1, with our DFT code for the band edges and the permittivity, and pydefect 0.10.1 for the correction"}, "notes": ["Only the nearest neighbours are listed, so longer bonds may be left out.", "The remaining notes are on the crystal's structure and ground state.", "The gap in r²SCAN is typically 20 to 30% too narrow, by our tests."], "caution": "Some of these results are doubtful; see the notes after them.", "values": {"stable_charges": null, "transition_levels": null, "formation_energy_with_fermi_level_at_valence_band_top_eV": null, "formation_energy_with_fermi_level_in_mid_gap_eV": null}, "structure": {"cell": {"a": 8.642, "b": 10.806, "c": 5.269}, "sites": [["Lu", "4a", 0, 0.1023, 0], ["Lu", "8b", 0.192, 0.3947, 0.0486], ["Al", "4a", 0, 0.3049, 0.5818], ["O", "4a", 0, 0.2852, 0.2499], ["O", "4a", 0, 0.4572, 0.7091], ["O", "8b", 0.1553, 0.2367, 0.7508], ["O", "8b", 0.1609, 0.0178, 0.2749]], "relaxed_in": "r²SCAN", "starting_structure": "a calculated one from the Materials Project"}, "ground_state": {"method": "r²SCAN", "program": "our DFT code", "energy_above_hull_meV_per_atom": 30, "magnetic_order": "none"}, "notes_on_the_results": {"notes": ["Charges from +3 to −3 were calculated, in a supercell of 80 atoms whose images lie 10.1 Å apart. There, at one mean-value k-point, away from Γ, VASP relaxed 64 defect structures with PBEsol, and then, with r²SCAN, the best at each charge that the defect held. A relaxation stops, often at its first step in the second functional, once it is predicted to gain under 4 meV more in the first or 8 meV in the second, and that gain is counted. One that runs out of steps may have up to 50 meV left. The size correction (after Kumagai and Oba) uses a static permittivity of 12.8 to 13.6 by axis. Of two sites it is on the one that is lowest at a charge of −3, by 0.68 eV in PBEsol. Its other charges were started only there, and on another site its levels may differ.", "The band edges are HSE06's, by our DFT code, 5.8 eV apart. Aligned by the mean electrostatic potential, HSE06's valence-band top lies 0.89 eV below r²SCAN's, and its conduction-band bottom 0.22 eV above r²SCAN's, whose gap is 4.67 eV with the supercell's settings. Unless it is said below, a deep level stays put while those edges move, so its depth changes by that edge's shift.", "The defect's levels aren't settled, since r²SCAN puts Lu's 4f levels so high that they make much of the valence-band top, and would take a hole that belongs elsewhere.", "What follows is what came out all the same, and none of it is settled. As the Fermi level rises through the gap, the defect's charge goes from +2 to +1, then 0, then −1, then −2, then −3. (+2/+1) lies 0.04 eV above the valence-band top and 5.75 eV below the conduction-band bottom. (+1/0) lies 1.07 eV above the valence-band top and 4.72 eV below the conduction-band bottom. (0/−1) lies 1.35 eV above the valence-band top and 4.44 eV below the conduction-band bottom. (−1/−2) isn't settled: it comes out 1.57 eV above the valence-band top and 4.22 eV below the conduction-band bottom, but would move towards the trapped hole's level by as much as that one is too deep. The crossing (−1/−3) doesn't depend on that, and lies 1.81 eV above the valence-band top. (−2/−3) lies 2.04 eV above the valence-band top and 3.75 eV below the conduction-band bottom: its hole traps itself on a pair of O that were 2.80 Å apart. That comes from the closed shell's own orbital, counted from the band edge, which avoids the self-interaction that spreads such a carrier. This level moves with that edge, so HSE06's shift is no part of its depth.", "At a charge of −3, its 7 nearest O (at first 2.14 to 2.53 Å away) move by 0.1 to 0.3 Å outwards. At a charge of −1, its 7 nearest O (at first 2.14 to 2.53 Å away) move by up to 0.2 Å outwards and 0.5 Å inwards, and two O have formed a bond of 1.52 Å. At a charge of 0, with one unpaired electron and 82% of the atoms' spin on two O, one O atom nearby moves 1.0 Å, and then has 1 O at 1.36 Å. At a charge of +1, one O atom nearby moves 2.1 Å, into the empty site, and then has 2 O at 1.47 Å. At a charge of +2, with one unpaired electron and 80% of the atoms' spin on two O, one O atom nearby moves 1.2 Å, and then has 1 O at 1.36 Å, while 2 other O atoms move 0.7 to 0.9 Å, and 4 atoms have between them formed 2 O–O bonds of 1.36 to 1.50 Å. At a charge of −2 the defect has the trapped hole. It is shared by two O, which close from 2.80 to 2.54 Å and hold 43% and 32% of its orbital.", "At a charge of +3 it can rearrange, but the best such structure that was found misses being stable by 0.27 eV where it comes nearest: one O atom nearby moves 1.3 Å, and then has 1 O at 1.38 Å, while 2 other O atoms move 0.8 to 1.2 Å, and 4 atoms have between them formed 2 O–O bonds of 1.38 Å.", "Formation energy, not settled: 1.58 eV with the Fermi level in mid-gap (4.20 eV at the valence-band top and −7.10 eV at the conduction-band bottom), under the conditions of growth that favour the defect most, with a chemical potential, counted from the element at 0 K, of −8.00 eV for Lu, in equilibrium with O₂ gas at 1000 K and 1 bar and solid Lu₂O₃ from the Materials Project. Under the conditions that favour it least, it costs 6.64 eV more. Where the energy is below zero, the defect would form until it had moved the Fermi level. These energies put the crystal 30 meV per atom above its competing phases of other formulas, which is within the functional's error, so it is taken as level with them, which narrows the chemical potentials' range or fixes them.", "At a charge of −2 the defect can capture an electron from the conduction-band bottom, which frees 3.75 eV. Its luminescence isn't settled, since its levels aren't, so these numbers are only for information. The atoms then move, by 2.2 amu^½ Å in mass-weighted distance, and give 0.99 eV to phonons, so the emission peaks at 2.75 eV. Of that relaxation, 0.32 eV is the correction for the cell's size, mostly for the ions' polarisation beyond it. The motion and its forces are only those within the cell. By the forces that set off that motion, the phonons' mean energy is 55 meV, and so the Huang–Rhys factor is 18. That makes the band 0.55 eV wide at half its height in the cold, and 0.62 eV at 300 K. The two states' parabolas cross 1.9 eV up, which is the classical barrier to capture without light. Any error in HSE06's gap passes into these energies.", "At a charge of −1 or above, the vacancy's holes can bond the anions around it in many ways. So further starting structures brought those anions together, or moved one towards the empty site. The most promising new structures, if any, were also relaxed in r²SCAN, and count where it finds them clearly lower. A still lower one isn't ruled out. That near the valence-band top, and at so high a charge, (+2/+1) may not lie in the gap at all, given the error of the correction for the cell's size."], "on_the_method": {"known_error": "This sort of defect wasn't checked systematically, but donors' levels deeper than 0.1 eV were 0.4 eV from measured ones on average, and anion vacancies' 0.6 eV; formation energies were 0.5 eV off for Schottky and Frenkel pairs, nearly all in halides, and a like calculation of neutral oxygen vacancies was 0.8 eV off."}}, "run_times": {"this_property": ["Our DFT code, r²SCAN single point (20 atoms, 48 k-points): 12 s on 4 vCPUs (AMD EPYC).", "Our DFT code, HSE06 single point with band energies (20 atoms, 36 k-points, bands at 1 k-point): 77 s on 16 vCPUs (AMD EPYC).", "Our DFT code, r²SCAN single point with band energies (20 atoms, 90 k-points, bands at 4 k-points): 28 s on 4 vCPUs (AMD EPYC).", "Our DFT code, r²SCAN DFPT Γ-point phonons, permittivity and Born charges with their ground state (20 atoms, 48 k-points, further k-points of its own for the field's response): 64 s on 16 vCPUs (AMD EPYC).", "pydefect, finite-size charge corrections, 78 runs: 2 to 5 s each on 4 vCPUs (AMD EPYC), summing to 3.4 min.", "Its runs, timed or not, include those on the perfect crystal, and any on an element, but not those behind its hull of competing phases."]}}